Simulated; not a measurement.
{"formula": "C14H12Ag2N8S2", "space_group": "Aea2", "property": "point defect", "of": {"defect": "N vacancy", "site": ["N", "8b", 0.0396, 0.4782, 0.0889]}, "method": {"name": "r²SCAN+rVV10 supercell at one k-point, searched from several starting structures in PBEsol, corrected for its size, and set against HSE06's band edges", "program": "VASP 6.6.1, with our DFT code for the band edges and the permittivity, and pydefect 0.10.1 for the correction", "known_error": "Seven anion vacancies' levels were 0.6 eV from measured ones on average; formation energies were 0.5 eV off for Schottky and Frenkel pairs, nearly all in halides, and a like calculation of neutral oxygen vacancies was 0.8 eV off."}, "notes": ["Only the nearest neighbours are listed, so longer bonds may be left out.", "The remaining notes are on the crystal's structure and ground state.", "r²SCAN+rVV10 puts Cu's and Ag's filled d levels too high, so such a compound's gap is typically 0.6 to 1.1 eV too narrow, and can close."], "caution": "Some of these results are doubtful; see the notes after them.", "structure": {"cell": {"a": 12.312, "b": 21.128, "c": 6.595}, "sites": [["Ag", "8b", 0.2194, 0.2375, -0.0183], ["C", "8b", 0.0303, 0.2167, 0.3424], ["C", "8b", 0.0992, 0.4238, 0.6109], ["C", "8b", 0.1241, 0.3623, 0.553], ["C", "8b", 0.1347, 0.496, 0.1491], ["C", "8b", 0.1598, 0.059, 0.7381], ["C", "8b", 0.1953, 0.3853, 0.078], ["C", "8b", 0.2208, 0.4485, 0.1238], ["N", "8b", 0.0396, 0.4782, 0.0889], ["N", "8b", 0.0504, 0.2548, 0.8632], ["N", "8b", 0.1759, 0.4669, 0.6461], ["N", "8b", 0.2277, 0.3428, 0.5415], ["H", "8b", 0.0153, 0.4383, 0.631], ["H", "8b", 0.0614, 0.3282, 0.5173], ["H", "8b", 0.1096, 0.0952, 0.6666], ["H", "8b", 0.1115, 0.3696, 0.0712], ["H", "8b", 0.1421, 0.059, 0.9008], ["H", "8b", 0.2457, 0.0695, 0.7204], ["S", "8b", 0.1403, 0.1741, 0.3028]], "relaxed_in": "r²SCAN+rVV10", "starting_structure": "a measured one from the Crystallography Open Database"}, "values": {"stable_charges": null, "transition_levels": null, "formation_energy_with_fermi_level_at_valence_band_top_eV": null, "formation_energy_with_fermi_level_in_mid_gap_eV": null}, "ground_state": {"method": "r²SCAN+rVV10", "program": "our DFT code", "energy_above_hull_meV_per_atom": 279, "magnetic_order": "none"}, "notes_on_the_results": {"notes": ["Charges from +3 to −1 were calculated, in a supercell of 152 atoms whose images lie 11.1 Å apart. There, at one mean-value k-point, away from Γ, VASP relaxed 16 defect structures with PBEsol, and then, with r²SCAN+rVV10, the best at each charge that the defect held. A relaxation stops, often at its first step in the second functional, once it is predicted to gain under 4 meV more in the first or 8 meV in the second, and that gain is counted. One that runs out of steps may have up to 50 meV left. The size correction (after Kumagai and Oba) uses a static permittivity taken as 4.1 to 5.2 by axis. In our DFT code's perturbation theory with r²SCAN a polar vibration is too near zero in frequency to fix the permittivity, and that vibration is taken as real and very soft. Of three sites it is on the one that is lowest at a charge of +1, by 1.16 and 1.64 eV in PBEsol. Its other charges were started only there, and on another site its levels may differ. Of the four sites that N has, only three were calculated.", "The band edges are HSE06's, by our DFT code, 2.6 eV apart. Aligned by the mean electrostatic potential, HSE06's valence-band top lies 0.50 eV below r²SCAN+rVV10's, and its conduction-band bottom 0.42 eV above r²SCAN+rVV10's, whose gap is 1.63 eV with the supercell's settings. Unless it is said below, a deep level stays put while those edges move, so its depth changes by that edge's shift.", "The defect's levels aren't settled, since at a charge of +1 a run didn't finish or didn't settle.", "The study goes on without counting those runs of the defect, so none of the numbers below is settled. As the Fermi level rises through the gap, the defect's charge goes from +1 to 0, then −1. (+1/0) lies 0.73 eV above the valence-band top and 1.83 eV below the conduction-band bottom. (0/−1) lies 2.10 eV above the valence-band top and 0.46 eV below the conduction-band bottom.", "At a charge of +1, one H atom nearby moves 1.1 Å, and then has 1 C at 1.09 Å, while 8 other H atoms move 0.6 to 1.1 Å, and one C and one N have formed a bond of 1.27 Å. At a charge of 0, with one unpaired electron and 53% of the atoms' spin on three C and one N, its nearest C (at first 1.29 Å away) moves by under 0.05 Å on average, and its nearest N (at first 1.34 Å away) moves about 0.25 Å inwards, and one C and one N have formed a bond of 1.32 Å. At a charge of −1, its nearest C (at first 1.29 Å away) moves about 0.05 Å outwards, and its nearest N (at first 1.34 Å away) moves about 0.15 Å inwards, and one C and one N have formed a bond of 1.33 Å.", "Formation energy, not settled: 0.32 eV with the Fermi level in mid-gap (−0.41 eV at the valence-band top and −0.13 eV at the conduction-band bottom), with a chemical potential, counted from the element at 0 K, of −0.09 eV for N, in equilibrium with elemental C, solid C₃H₆N₆, solid (NH₄)₂S₅ from the Materials Project and solid (NH₄)₂S from OQMD. By these energies the crystal can't form from H₂ and N₂ at 1000 K and 1 bar (−0.71 eV for H and −1.03 eV for N), so, of the growths that its competing phases allow, the one that needs the least of those gases is taken, whether or not it is the best. Where the energy is below zero, the defect would form until it had moved the Fermi level. These energies put the crystal 279 meV per atom above its competing phases of other formulas, so it is taken as level with them, which narrows the chemical potentials' range or fixes them.", "At a charge of +1 the defect can capture an electron from the conduction-band bottom, which frees 1.83 eV. Its luminescence isn't settled, since its levels aren't, so these numbers are only for information. The atoms then move, by 5.2 amu^½ Å in mass-weighted distance, and give 0.56 eV to phonons, so the emission peaks at 1.26 eV. Of that relaxation, 0.12 eV is the correction for the cell's size, mostly for the ions' polarisation beyond it. The motion and its forces are only those within the cell. By the forces that set off that motion, the phonons' mean energy is 68 meV, and so the Huang–Rhys factor is 8.2. That makes the band 0.46 eV wide at half its height in the cold, and 0.50 eV at 300 K. The two states' parabolas cross 0.71 eV up, which is the classical barrier to capture without light. Any error in HSE06's gap passes into these energies.", "At a charge of +1 at least one starting structure didn't settle, or rearranged the whole cell, and is left out.", "The remaining notes are on the crystal's structure and ground state.", "Its volume ends 8% smaller and its cell's c ends 6% shorter than in the measured structure from which it began."]}, "run_times": {"this_property": ["Our DFT code, r²SCAN single point, 2 runs (76 atoms): 12 s (12 k-points) and 24 s (48 k-points) on 16 vCPUs (AMD EPYC).", "Our DFT code, r²SCAN single point with band energies, 3 runs (76 atoms): from 19 s (12 k-points, bands at 9 k-points) to 30 s (12 k-points, bands at 35 k-points) on 16 vCPUs, summing to 78 s.", "Our DFT code, HSE06 single point (76 atoms, 12 k-points): 3.8 min on 32 vCPUs (Intel Xeon).", "Our DFT code, r²SCAN DFPT Γ-point phonons, permittivity and Born charges with their ground state (76 atoms, 24 k-points, further k-points of its own for the field's response): 14 min on 16 vCPUs (Intel Xeon).", "pydefect, finite-size charge corrections, 14 runs: 2 to 3 s each on 4 vCPUs, summing to 32 s.", "Its runs, timed or not, include those on the perfect crystal, and any on an element, but not those behind its hull of competing phases."]}}